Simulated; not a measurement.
{"film": "amorphous In–Zn oxide (In:Zn = 5:1)", "defect": "a proton", "series": "Protons in whole cells of amorphous In–Ga–Zn oxides, from film to film", "method": "Plane-wave PAW DFT in our DFT code, at the one k-point (¼, ¼, ¼) and at the film's own fixed lattice. r²SCAN found the structures, with the middle of a smooth cutoff at 330 eV in the searches and then at 540 eV. HSE06, DD-PBE0 and HISS are single points at those structures, at 510 eV. DD-PBE0 has 1/ε∞ = 0.244 of exact exchange, by the film's calculated ε∞, and HISS is a double range-separated hybrid. An even number of electrons was relaxed without spin, and then tested for a lower magnetic state in r²SCAN, but not in the hybrids. \"HSE06, relaxed\" has each structure converged again in HSE06. The search alone was at the k-point (½, ½, ½). A site is named by the metals about its O in the perfect film. The proton was relaxed from three starts on every O, and from more on the lower ones, with no anneal of the film. The hydride was relaxed in holes throughout the cell, and again about the lowest. A minimum or a hop wasn't kept if its atoms that move over 0.5 Å are 20 or more, and form a chain across the cell, and so join their own images. A glass can relax for good when it's disturbed. So at low or limiting minima the defect was undone and the film relaxed, and any gain of over 0.05 eV was added back there, and at each minimum that is nearer to that film than to the first. That test can miss a gain, so a low site may still owe some of its depth to one. It can also find a gain that a form hadn't taken, which puts that form too high. At −1, H was also searched throughout the cell as a hydroxyl beside two electrons that metals trap, mostly by drawing two metals together as the O between them made way. That search was at (¼, ¼, ¼), and passed over any form whose undoing left the glass itself lower. Each such form has its own correction for images. It had no hops, so how fast it arises is unknown. Hops between those minima were then tried in rounds, the likeliest to carry the flow first, by nudged elastic bands or from guessed saddles, and each saddle was converged and relaxed down both sides. It gets the lesser of their gains, and lies no lower than either. A converged elastic band also joins its own ends, at its top, and a low one that failed to was run longer, with twice the images. A band can step over a narrow saddle or a gain, or pass through a minimum or a hop that spans the cell, and so may join its ends too low. The search paired only minima whose O lie within 3.5 Å in the perfect film, and tried at most two hops between two O. But the film can shift two O together, so a last stage also allowed pairs whose O lie further apart, and any hop that was guessed to be low. It tried those that were likely to lower the way across, in up to six rounds. The long-range barrier is the top of the lowest way that was found from a site to its own periodic image, over the cell's lowest site, without the zero-point energy. The diffusivity D is that of one defect in equilibrium on the whole periodic network, as the mean of three axes. The search aims at the lowest way in any direction, so D is often that of one channel, which repeats from cell to cell. Rates are from harmonic transition-state theory with quantum modes and no thermal expansion, times Skodje and Truhlar's tunnelling factor for a parabolic barrier. A prefactor is one saddle's rate divided by exp(−barrier/kT), so it includes the zero-point energy, which the barrier leaves out. Every method's rate has r²SCAN's prefactor, in which any other mode within 15 cm⁻¹ of zero counts as 15. The modes are the whole cell's, at the search's settings. A site's share of the time includes its vibrations' free energy, and a rate from the lowest site counts only for that site's share. Only the sites and saddles that matter most were converged at 540 eV, and have their own hybrids and modes. The rest keep the search's energies, moved as those moved on average, though a hybrid can reorder them by a few tenths of an eV. A linear fit of ours, of the hybrids' energies to interatomic distances, then picked any further minima of charge +1 that a hybrid might put under the lowest, and up to three of those were converged too. One was passed over if it lay in another relaxed film, or if its own or a neighbour's undoing showed a gain in r²SCAN, or by that fit one of over half its depth in a hybrid. No value is the fit's. It also picked saddles to converge, where their assumed heights made a hybrid's way across seem too low or too high. A step's free energy is never taken as lower than that of either end. Where unconverged minima more than halved D in that way, the weightiest were converged too. A missed hop would make D too low, and a missed deeper site too high. A real film also has rarer and deeper sites than one cell, and other defects that trap, so fewer defects should move more slowly there. A formation energy has the Fermi level at the same method's conduction edge, with the atoms at rest, counts O from ½O₂ and H from ½H₂, and has Kumagai and Oba's correction for a charge's images, as the mean over the cell's converged structures at that charge. The level is the Fermi level at which the lowest forms that were found at the two charges tie, wherever they lie in the cell. It's counted from that edge, so one in the gap is negative. D at the edge is for the Fermi level at the conduction edge, if the proton freely becomes the cell's lowest hydride or, where that was searched, its lowest hydroxyl beside two trapped electrons, which are assumed not to move. It counts H's own three modes in each. A hydride can in fact hop, which may raise it by several decades where the (+1/−1) level is in the gap, while a lower form at −1 would lower it. In, Ga and Zn count as bonded to O within 2.65, 2.35 and 2.5 Å, and to H within 2.45, 2.2 and 2.25. A bond to O is broken or made if it passes that by 0.15 Å on both sides.", "film's_making": "The film is modelled by 7 cubic, periodic and stoichiometric cells of 174 atoms, with no surface and no hydrogen of their own. A learned potential cooled each from a melt, at 30 K/ps from 1,900 to 700 K, at no pressure. Most compositions were cooled more slowly, but those like this one then tend to crystallise. 1 more of this film's cells was dropped for beginning to crystallise. r²SCAN relaxed the cells to zero pressure, though a cube keeps a shear stress of about 1 GPa, and aged them: it put a vacancy (neutral, and +2) or a proton at each O, or a hydride beside each metal atom, relaxed, undid that and relaxed again, and kept any form that was over 0.04 eV lower with no O–O or metal–metal bond. A wider search can still find lower ones. A sputtered or ALD film isn't made so, and its structure may differ.", "known_errors": "In six cells of different compositions, r²SCAN's search went on with more starts at every O and about 70% more hops, but within its limits on which minima it pairs. That moved the barrier by at most 0.04 eV (3%), and D at 300 °C by at most 0.4 of a decade. An anneal by a learned potential, of 32 ps at up to 900 K, then led to a deeper site in two, by 0.12 and 0.18 eV (9 and 15% of the barrier, and about a decade in D), or in all six, by up to 0.5, if changes that span the cell count. In 14 cells the lowest site and the two weightiest saddles were converged again in a cell eight times as large, in r²SCAN at the lower cutoff and with no new search. The heights of 27 saddles moved by 0.12 eV (root mean square; 9% of the mean barrier), and by up to 0.3, while 1 didn't converge. None of those cells was of lowered density. Some of a site's depth in a hybrid may be a gain of the film's that r²SCAN lacks. The remaining tests were of single hops in such films. At the full cutoff and with opposite finite differences, 12 hops' r²SCAN prefactors moved by 0.08 of a decade (root mean square; 20%), but the harmonic approximation itself wasn't tested. At the same structures, 31 r²SCAN barriers differed in VASP by 0.05 eV (root mean square; 6%). Against the RPA at the same structures, 36 barriers of defects with H were on average 12% lower in r²SCAN, and 7 to 8% in HSE06 and DD-PBE0, while HISS's scattered by 12%. For 24 of bare vacancies, the root mean square difference was 5% in HSE06 and DD-PBE0, 10% in r²SCAN and 14% in HISS.", "lab_check": "For H⁺ in crystalline In₂O₃, HSE06's diffusivity at 450 °C was 6 times the measured one, within our bar of 30 times, but its activation energy was 44% (0.21 eV) too high, which misses our bar of 25%. In amorphous InGaZnO₄, HSE06's diffusivity (a geometric mean of eight cells) was off from four measured ones by a factor of 12 (from the logarithms' root mean square), within the bar of 30, being about 12 times too low at 100 °C and 19 times too high at 400. Its activation energy was 54% (0.44 eV) over the slope through those four, which misses the bar of 25%, and the other methods' were 46 to 68% over. The search was widened after the first comparison, in which HSE06 had a factor of 14 and 61%. The four are from one study, by way of a later paper's figure, of films rich in H whose ratio we took to be 1:1:1, and don't lie on one line: deuterium's slope up to 200 °C is 0.89 eV, and H's from 300 °C is 1.29. In crystalline ZnO, where we set no bar as measured slopes disagree, HSE06's diffusivity at 300 °C was about 85 times two measured ones, which traps may lower. Models of films' anneals and transistors' drift that were built on like calculations have missed their tests against measurements.", "cell": {"name": "cell 3", "atoms": "In60 Zn12 O102", "side_Å": 13.24, "film's_density_g/cm³": 6.63, "defects_per_cm³": "4e+20"}, "search": "456 relaxations and 392 tried hops (32 of them in the last stage) gave 390 minima and 315 saddles that were kept. Of those, 7 sites and 10 tops were converged at 540 eV and kept, which in r²SCAN at 300 °C have 99% of the defect's time and 50% of the resistance. The main ones are given.", "lowest_sites": [{"site": "O 105 (In2Zn)", "hydrogen": [{"nearest_O_Å": 0.968, "next_O_Å": 2.18, "between_those_O_Å": 2.67, "nearest_O's_metals": "Zn at 2.01 Å (4 O), In at 2.17 Å (5 O)", "Bader_charge_e": 0.58}], "film's_change": {"furthest_move": "O by 1.14 Å", "move_over_0.5_Å": "1 O and 1 In", "bonds_broken": "2 In–O", "bonds_made": "2 In–O"}, "over_the_lowest_eV": {"r²SCAN": 0.0, "HSE06": 0.0, "DD-PBE0": 0.0, "HISS": 0.0, "HSE06, relaxed": 0.0}, "share_of_the_defect's_time_in_r²SCAN": {"100 °C": "90%", "400 °C": "81%"}}, {"site": "O 105 (In2Zn)", "hydrogen": [{"nearest_O_Å": 0.99, "next_O_Å": 1.64, "between_those_O_Å": 2.6, "nearest_O's_metals": "Zn at 1.99 Å (5 O), In at 2.21 Å (5 O)", "Bader_charge_e": 0.59}], "film's_change": {"furthest_move": "O by 0.96 Å", "move_over_0.5_Å": "3 O and 1 In", "bonds_broken": "2 In–O", "bonds_made": "2 In–O and 1 Zn–O"}, "over_the_lowest_eV": {"r²SCAN": 0.03, "HSE06": 0.01, "DD-PBE0": 0.02, "HISS": 0.03, "HSE06, relaxed": 0.02}, "share_of_the_defect's_time_in_r²SCAN": {"100 °C": "9%", "400 °C": "11%"}}], "lowest_way_across_in_r²SCAN": {"steps": 12, "sites": "O 146 (In3), O 142 (In3), O 120 (InZn3), O 157 (In4), O 137 (In2Zn), O 165 (In3Zn), O 131 (In3), O 146 (In3)"}, "limiting_steps": [{"step": "the proton moves to another O", "top": "a saddle", "sites": ["In3", "In3"], "H_moves_Å": 1.84, "film's_change": {"furthest_move": "O by 0.30 Å"}, "hydrogen": [{"nearest_O_Å": 1.205, "next_O_Å": 1.28, "between_those_O_Å": 2.41, "nearest_O's_metals": "In at 2.11 Å (5 O), In at 2.13 Å (5 O), In at 2.28 Å (6 O)", "Bader_charge_e": 0.6}], "atoms_within_3.5_Å_of_the_moving_H_xyz": "H 0.00 0.00 0.00; O 0.03 -1.10 -0.49; O 0.36 0.85 0.89; In 1.45 -0.94 1.29; In 0.94 2.49 -0.33; O 2.66 -0.71 -0.53; In -1.54 -2.49 -0.23; O 1.03 1.65 -2.26; O -1.27 2.74 0.29; O -0.38 -1.59 2.55; In 1.40 -2.01 -1.84; O -2.66 -1.01 -1.23; In -2.93 1.40 -0.36; In -1.03 2.18 2.38; O -2.76 0.99 1.76", "imaginary_wavenumber_cm⁻¹": 1175, "over_the_lowest_site_eV": {"r²SCAN": 1.16, "HSE06": 1.22, "DD-PBE0": 1.22, "HISS": 1.33, "HSE06, relaxed": 1.24}, "prefactor_from_r²SCAN's_lowest_site_THz": {"100 °C": 500.0, "200 °C": 160.0, "300 °C": 80.0, "400 °C": 51.0}, "share_of_the_network's_resistance_in_r²SCAN": {"100 °C": "26%", "400 °C": "23%"}, "sets_the_barrier_in": ["r²SCAN"]}, {"step": "the proton moves to another O", "top": "a saddle", "sites": ["In3", "In2Zn"], "H_moves_Å": 2.61, "film's_change": {"furthest_move": "O by 0.73 Å", "move_over_0.5_Å": "2 O", "bonds_broken": "1 Zn–O"}, "hydrogen": [{"nearest_O_Å": 1.216, "next_O_Å": 1.31, "between_those_O_Å": 2.44, "nearest_O's_metals": "Zn at 2.03 Å (4 O), In at 2.15 Å (6 O), In at 2.16 Å (6 O)", "Bader_charge_e": 0.59}], "atoms_within_3.5_Å_of_the_moving_H_xyz": "H 0.00 0.00 0.00; O -0.68 -0.90 -0.46; O 1.18 0.53 0.22; In 1.42 -1.33 -0.71; O -0.99 1.58 -1.57; O 0.73 -2.43 1.32; In -2.16 1.86 0.20; In -1.96 -0.31 -2.08; Zn -1.09 -2.67 0.45; O -0.38 2.74 1.05; In 1.60 1.58 1.98; O 2.29 0.03 -2.30; O 0.22 0.49 3.20; O -3.37 0.25 -0.64; In 0.73 1.46 -3.07", "imaginary_wavenumber_cm⁻¹": 1326, "over_the_lowest_site_eV": {"r²SCAN": 1.18, "HSE06": 1.28, "DD-PBE0": 1.28, "HISS": 1.49, "HSE06, relaxed": 1.28}, "prefactor_from_r²SCAN's_lowest_site_THz": {"100 °C": 700.0, "200 °C": 160.0, "300 °C": 70.0, "400 °C": 42.0}, "share_of_the_network's_resistance_in_r²SCAN": {"100 °C": "13%", "400 °C": "7%"}}, {"step": "the proton moves to another O", "top": "a saddle", "sites": ["In3", "In3Zn"], "H_moves_Å": 2.79, "film's_change": {"furthest_move": "O by 0.59 Å", "move_over_0.5_Å": "1 O and 1 In", "bonds_broken": "1 In–O", "bonds_made": "1 In–O"}, "hydrogen": [{"nearest_O_Å": 1.133, "next_O_Å": 1.35, "between_those_O_Å": 2.47, "nearest_O's_metals": "Zn at 2.09 Å (4 O), In at 2.15 Å (5 O), In at 2.38 Å (7 O)", "Bader_charge_e": 0.59}], "atoms_within_3.5_Å_of_the_moving_H_xyz": "H 0.00 0.00 0.00; O -0.26 -1.05 0.32; O 0.47 1.16 -0.51; In 0.51 -0.03 -2.19; In -0.21 -0.34 2.35; Zn -1.95 -1.58 -0.79; O -1.47 -0.44 -2.25; In 1.96 -1.93 0.32; O -0.65 1.69 2.11; O 2.22 -1.04 -1.55; In 0.77 2.70 0.80; O 1.90 -0.80 2.25", "imaginary_wavenumber_cm⁻¹": 431, "over_the_lowest_site_eV": {"r²SCAN": 1.17, "HSE06": 1.17, "DD-PBE0": 1.18, "HISS": 1.25, "HSE06, relaxed": 1.1}, "prefactor_from_r²SCAN's_lowest_site_THz": {"100 °C": 980.0, "200 °C": 520.0, "300 °C": 340.0, "400 °C": 250.0}, "share_of_the_network's_resistance_in_r²SCAN": {"100 °C": "11%", "400 °C": "3%"}, "sets_the_barrier_in": ["HSE06", "DD-PBE0", "HISS"]}, {"step": "the proton moves to another O", "top": "a saddle", "sites": ["In3", "In3Zn"], "H_moves_Å": 2.04, "film's_change": {"furthest_move": "O by 0.49 Å", "bonds_broken": "1 In–O"}, "hydrogen": [{"nearest_O_Å": 1.177, "next_O_Å": 1.28, "between_those_O_Å": 2.45, "nearest_O's_metals": "Zn at 2.09 Å (4 O), In at 2.24 Å (5 O), In at 2.33 Å (6 O)", "Bader_charge_e": 0.61}], "atoms_within_3.5_Å_of_the_moving_H_xyz": "H 0.00 0.00 0.00; O -0.29 0.28 -1.11; O 0.34 -0.28 1.20; Zn -0.18 2.30 -0.55; In 2.01 -1.28 0.68; In -2.56 0.27 -0.61; O -2.23 0.09 1.46; In -1.00 -1.49 2.21; In 1.45 0.08 -2.51; O 2.81 -0.09 -0.87; O 0.88 -2.90 -0.18; O -2.04 2.31 0.04; O 1.58 2.66 0.35; In -1.18 -3.03 -1.03", "imaginary_wavenumber_cm⁻¹": 730, "over_the_lowest_site_eV": {"r²SCAN": 1.09, "HSE06": 1.08, "DD-PBE0": 1.09, "HISS": 1.16, "HSE06, relaxed": 1.1}, "prefactor_from_r²SCAN's_lowest_site_THz": {"100 °C": 24.0, "200 °C": 11.0, "300 °C": 6.5, "400 °C": 4.6}, "share_of_the_network's_resistance_in_r²SCAN": {"100 °C": "6%", "400 °C": "3%"}, "sets_the_barrier_in": ["HSE06, relaxed"]}], "long-range_barrier_eV": {"r²SCAN": 1.16, "HSE06": 1.17, "DD-PBE0": 1.18, "HISS": 1.25, "HSE06, relaxed": 1.1}, "its_range_across_methods": {"eV": 0.15, "percent_of_their_mean": 13}, "that_barrier_plus_the_lowest_site's_formation_energy_eV": {"r²SCAN": -0.65, "HSE06": -0.52, "DD-PBE0": -0.24, "HISS": -0.13, "HSE06, relaxed": -0.55}, "level_(+1/−1)_between_the_lowest_forms,_with_H⁻_alone_at_−1,_from_the_conduction_edge_eV": {"r²SCAN": 1.35, "HSE06": 1.26, "DD-PBE0": 0.97, "HISS": 0.91, "HSE06, relaxed": 1.21}, "that_level_with_the_lower_of_H⁻_and_a_hydroxyl_beside_two_trapped_electrons_eV": {"r²SCAN": 0.62, "HSE06": 0.48, "DD-PBE0": 0.2, "HISS": 0.14, "HSE06, relaxed": 0.44}, "methods_agree_on_that_one's_sign": true, "note_on_it": "In r²SCAN it rests on a shallow trap, whose electrons the band may take in a larger cell.", "diffusivity": {"100 °C": {"log10_of_D_in_cm²/s": {"r²SCAN": -15.2, "HSE06": -15.5, "DD-PBE0": -15.5, "HISS": -16.6, "HSE06, relaxed": -15.5}, "range_in_decades": 1.4, "log10_of_D_at_the_edge": "the same", "proton's_over_deuteron's_in_r²SCAN": 3.7}, "200 °C": {"log10_of_D_in_cm²/s": {"r²SCAN": -12.4, "HSE06": -12.5, "DD-PBE0": -12.6, "HISS": -13.4, "HSE06, relaxed": -12.6}, "range_in_decades": 1.1, "log10_of_D_at_the_edge": "the same", "proton's_over_deuteron's_in_r²SCAN": 2.5}, "300 °C": {"log10_of_D_in_cm²/s": {"r²SCAN": -10.5, "HSE06": -10.6, "DD-PBE0": -10.6, "HISS": -11.3, "HSE06, relaxed": -10.7}, "range_in_decades": 0.8, "log10_of_D_at_the_edge": "the same", "proton's_over_deuteron's_in_r²SCAN": 2.0}, "400 °C": {"log10_of_D_in_cm²/s": {"r²SCAN": -9.3, "HSE06": -9.2, "DD-PBE0": -9.3, "HISS": -9.8, "HSE06, relaxed": -9.3}, "range_in_decades": 0.6, "log10_of_D_at_the_edge": {"r²SCAN": -9.3, "HSE06": -9.2, "DD-PBE0": -9.3, "HISS": -9.9, "HSE06, relaxed": -9.3}, "proton's_over_deuteron's_in_r²SCAN": 1.8}}, "Arrhenius_fit_of_D": {"activation_energy_eV": {"r²SCAN": 0.98, "HSE06": 1.03, "DD-PBE0": 1.04, "HISS": 1.12, "HSE06, relaxed": 1.04}, "log10_of_D0_in_cm²/s": {"r²SCAN": -1.9, "HSE06": -1.5, "DD-PBE0": -1.5, "HISS": -1.5, "HSE06, relaxed": -1.5}}, "notes": ["The defect was undone at 43 minima of charge +1, and gains of up to 0.63 eV were added back at 14 of all 390. Without that, r²SCAN's barrier in the search would be 1.29 eV and not 1.16.", "At 1 of these sites and saddles the modes failed, or didn't suit a minimum or a saddle, so the others' stand in.", "At 1 of the converged sites and tops the run in relaxed HSE06 failed or moved away, so the HSE06 single point stands in, plus the others' mean change on relaxing."], "run_times": ["rough r²SCAN relaxations of a search, in our DFT code, 48 runs (174 atoms): 51 to 290 s each on 4 vCPUs (AMD EPYC, Intel Xeon).", "rough r²SCAN searches for saddles, from guesses or nudged elastic bands, with their descents, in our DFT code, 192 runs (175 atoms): 81 to 5,723 s each on 4 vCPUs (AMD EPYC, Intel Xeon).", "rough r²SCAN nudged elastic bands with twice the images, and their saddles and descents, in our DFT code, 5 runs (175 atoms): 942 to 3,665 s each on 8 vCPUs (AMD EPYC, Intel Xeon).", "rough r²SCAN searches for saddles, from guesses or nudged elastic bands, with their descents, in our DFT code, 32 runs (175 atoms): 71 to 669 s each on 8 vCPUs (AMD EPYC, Intel Xeon).", "rough r²SCAN relaxations of a search, in our DFT code (174 atoms): 87 s on 8 vCPUs (AMD EPYC).", "r²SCAN relaxation and single point, in our DFT code, 7 runs (175 atoms): 357 to 854 s each on 8 vCPUs (Intel Xeon).", "single points in HSE06, DD-PBE0, HISS, with the search for lower states, in our DFT code, 17 runs (175 atoms): 40 to 75 s each on one H100.", "HSE06 relaxation and single point, in our DFT code, 7 runs (175 atoms): 24 to 40 s each on one H100.", "the whole cell's rough r²SCAN force constants, by finite differences, in our DFT code, 17 runs (175 atoms): 151 to 293 s each on one H100.", "r²SCAN saddle search and single point, in our DFT code, 10 runs (175 atoms): 212 to 956 s each on 8 vCPUs (AMD EPYC, Intel Xeon).", "HSE06 saddle search and single point, in our DFT code, 9 runs (175 atoms): 33 to 52 s each on one H100.", "the molecule H₂ in each method, in our DFT code (2 atoms): 63 s on one H200."]}